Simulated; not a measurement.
{"formula": "SrCa2Mg3", "space_group": "P4/mmm", "property": "orbital make-up of the electronic states", "method": {"name": "r²SCAN, with Löwdin's projections of the states", "program": "our DFT code", "known_error": "In our tests on 61 crystals, our DFT code and VASP agreed within 0.05 eV on a centre and 1 point on a share nine times in ten, but another choice of orbitals often changes a share by 10 to 60% of itself, and typically moves a centre by 0.1 eV, or by 0.3 for an early metal's d and 0.7 for a metal's p."}, "notes": ["Our DFT code projects the states on free atoms' orbitals, made orthogonal by Löwdin's method, and our own script averages over energy, so counts and shares are approximate.", "Densities of states are of both spins, and are converged to about 5%, except beside narrow peaks and in dips. Those at the Fermi level are averaged over about 0.1 eV, so beside a steep edge they take in its tail.", "The empty d shells of Sr and Ca are projected on for the shares, and not for the counts.", "The d shells of Sr and Ca are wide enough to take in part of the neighbours' states, so their weight at the Fermi level can be too high."], "caution": "Some of these results are doubtful; see the notes after them.", "values": {"states_at_the_fermi_level_per_eV_per_atom": 0.85, "mean_states_per_eV_per_atom_in_ranges_from_the_fermi_level": {"−1.5 to 0 eV": 0.62, "−0.3 to 0 eV": 0.92, "0 to 0.3 eV": 0.71, "0 to 1.5 eV": 0.65}, "shares_at_the_fermi_level_percent": {"Ca 3d": 34, "Sr 4d": 21, "the rest": 45}, "states_at_the_fermi_level_per_eV_per_atom_of_its_element": {"Sr 4d": 1.08, "Ca 3d": 0.86}}, "structure": {"cell": {"a": 4.044, "c": 12.182}, "sites": [["Sr", "1a", 0, 0, 0], ["Ca", "2g", 0, 0, 0.3389], ["Mg", "1d", 0.5, 0.5, 0.5], ["Mg", "2h", 0.5, 0.5, 0.1841]], "relaxed_in": "r²SCAN", "starting_structure": "a calculated one from the Alexandria database"}, "ground_state": {"method": "r²SCAN", "program": "our DFT code", "energy_above_hull_meV_per_atom": 34, "magnetic_order": "none"}, "notes_on_the_results": {"notes": ["This analysis names no shell of its elements.", "Within 1.5 eV of the Fermi level the density of states, per eV and atom and averaged over about 0.1 eV, is highest (0.92) at −0.25 eV. Within 1.5 eV of the Fermi level it is lowest (0.36) at the lower end of that range.", "The rest of the states lies in shells that aren't named, such as most elements' outer s, or in no orbital, as between the atoms. At the Fermi level it is so large that the named shells are a poor description. Most metals' empty p shells aren't projected on, so their neighbours' counts and shares take in part of that weight."]}, "run_times": {"this_property": ["Our DFT code, r²SCAN single point with density of states (6 atoms, 243 k-points, 1,536-point k-mesh for the density of states): 27 s on 4 vCPUs (AMD EPYC)."]}}